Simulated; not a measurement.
{"formula": "Sr3Pd3Ga2", "space_group": "Cmcm", "property": "plasma frequency and Fermi velocity", "method": {"name": "r²SCAN", "program": "The DFT code and BoltzTraP2 26.3.1", "known_error": "In our tests on 28 metals, its plasma frequencies missed the measured ones by 13% in the median and were mostly too high, most of all in the magnets Fe and FeSn, at 1.7 and 2.6 times the measured."}, "notes": ["BoltzTraP2 interpolated the bands from 1730 irreducible k-points. The sums over the Fermi surface are at 300 K, without spin–orbit coupling. The plasma frequency is Drude's, unscreened. All electrons are taken to have one mean free path λ, which isn't calculated. Correlations that make electrons heavier are left out."], "caution": "The crystal's structure or ground state is in some doubt; see the notes after the results.", "values": {"plasma_frequency_eV": 3.0, "rms_fermi_velocity_1e5_m_per_s": 4.19, "resistivity_times_mean_free_path_1e-16_ohm_m2": 25.0, "lowest_plasma_frequency_eV": 1.91, "highest_plasma_frequency_eV": 3.64, "resistivity_times_mean_free_path_along_best_axis_1e-16_ohm_m2": 19.6, "resistivity_times_mean_free_path_along_worst_axis_1e-16_ohm_m2": 52.9}, "structure": {"cell": {"a": 4.456, "b": 11.471, "c": 15.093}, "sites": [["Sr", "4c", 0, 0.1298, 0.25], ["Sr", "8f", 0, 0.4169, 0.1079], ["Pd", "4c", 0, 0.8095, 0.25], ["Pd", "8f", 0, 0.1274, 0.0374], ["Ga", "8f", 0, 0.2879, 0.5911]], "relaxed_in": "r²SCAN", "starting_structure": "a calculated one from the Alexandria database"}, "ground_state": {"method": "r²SCAN", "program": "dft", "energy_above_hull_meV_per_atom": 44, "magnetic_order": "none"}, "notes_on_the_results": {"notes": ["The plasma frequency is 3.64 eV along a, 3.17 along c and 1.91 along b, with a root mean square of 3.00. On their own k-mesh, these sums have 0.47 states per eV and atom at the Fermi level.", "The resistivity times λ is 19.6 × 10⁻¹⁶ Ω m² along a, 20.0 along c and 52.9 along b, with a harmonic mean of 25.0.", "The remaining notes are on the crystal's structure and ground state.", "The crystal lies 44 meV per atom above another structure of this formula, one from Alexandria in space group Pnma."]}, "run_times": {"this_property": ["r²SCAN single point with band energies, 10 runs (16 atoms, 180 k-points): from 18 s (bands at 50 k-points) to 1.7 min (bands at 320 k-points) on 16 vCPUs (Intel Xeon), summing to 11 min.", "BoltzTraP2, band interpolation and Boltzmann transport, 5 runs (16 atoms, 8 bands): from 3 s (50 irreducible k-points) to 17 s (1,730 irreducible k-points) on 4 vCPUs (AMD EPYC), summing to 32 s.", "Together these used 3.0 vCPU-hours."]}}